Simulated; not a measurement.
{"formula": "Na2Ga2Te3S", "space_group": "C2", "property": "Bader charges", "method": {"name": "r²SCAN+rVV10, with Bader's analysis of the density", "program": "our DFT code", "known_error": "In our tests on over 100 crystals, our DFT code's and VASP's mean charges of an element differed by 0.01 e in the median, and by about 0.3 e at most, in perchlorates, where our DFT code's match a calculation with all the electrons."}, "notes": ["A Bader charge is not an oxidation state: in a salt it's usually smaller, and in an alloy it also counts how the atoms share the space.", "Our own script averages the atoms' charges, and gives any maximum of the density on a bond between two like atoms of a non-metal or metalloid to those atoms.", "The values leave out spin–orbit coupling.", "The remaining notes are on the crystal's structure and ground state.", "The gap in r²SCAN+rVV10 is typically 20 to 30% too narrow, by our tests.", "With spin–orbit coupling a gap in r²SCAN+rVV10 is usually too narrow, so it needn't be nearer the real one than the gap without."], "structure": {"cell": {"a": 11.652, "b": 7.056, "c": 6.863, "beta": 122.41}, "sites": [["Na", "4c", 0.0916, 0, 0.8265], ["Ga", "4c", 0.1191, 0.5422, 0.384], ["Te", "2a", 0, 0.3455, 0], ["Te", "4c", 0.2484, 0.2881, 0.7056], ["S", "2b", 0, 0.7151, 0.5]], "relaxed_in": "r²SCAN+rVV10", "starting_structure": "a calculated one from the Open Quantum Materials Database"}, "values": {"mean_charges_e": {"Na": 0.85, "Ga": 0.88, "Te": -0.79, "S": -1.09}, "mean_basin_volumes_Å3": {"Na": 10.9, "Ga": 16.3, "Te": 49.4, "S": 35.5}}, "ground_state": {"method": "r²SCAN+rVV10", "program": "our DFT code", "energy_above_hull_meV_per_atom": 22, "magnetic_order": "none"}, "run_times": {"this_property": ["Our DFT code, r²SCAN+rVV10 single point with Bader charges (8 atoms, 180 k-points): 73 s on 4 vCPUs (Intel Xeon)."]}}